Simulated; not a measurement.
{"formula": "Na2Sn2Ge2O7", "space_group": "P-3", "property": "spin–orbit splittings at the band edges", "method": {"name": "r²SCAN with spin–orbit coupling", "program": "dft", "known_error": "In our tests on 11 semiconductors with no atom heavier than tellurium, r²SCAN's split-off energies were typically 5% under the measured ones (in Carrier and Wei, arXiv:cond-mat/0403409), while its gaps are usually too narrow, and its spin splittings have had only one test against measurement (Sakano et al., arXiv:1205.3005)."}, "notes": ["The bands, and so the gap, were made self-consistent with spin–orbit coupling, with no atom moved.", "The crystal has an inversion, which with time reversal keeps every level twofold, so no band's spins are split.", "Coordinates of k are in the reciprocal axes of the conventional cell.", "The remaining notes are on the crystal's structure and ground state.", "The gap in r²SCAN is typically 20 to 30% too narrow, by our tests."], "structure": {"cell": {"a": 5.495, "c": 7.433}, "sites": [["Na", "2d", "1/3", "2/3", 0.4351], ["Sn", "2d", "1/3", "2/3", 0.8682], ["Ge", "2c", 0, 0, 0.2386], ["O", "1a", 0, 0, 0], ["O", "6g", 0.0771, 0.3358, 0.693]], "relaxed_in": "r²SCAN", "starting_structure": "a calculated one, made by putting other elements into a structure from the Materials Project or the Crystallography Open Database and relaxing it with the learned potential PET-OMat"}, "values": {"r²SCAN_gap_without_the_coupling_eV": 2.31, "r²SCAN_gap_with_the_coupling_eV": 2.3, "valence_top_at": "Γ", "conduction_bottom_at": "near k = (0.67, −0.33, 0.1)", "valence_spin_splitting_meV": 0, "valence_spin_splitting_coefficient_α_eV_Å": 0, "conduction_spin_splitting_meV": 0, "conduction_spin_splitting_coefficient_α_eV_Å": 0}, "ground_state": {"method": "r²SCAN", "program": "dft", "energy_above_hull_meV_per_atom": 0, "magnetic_order": "none"}, "notes_on_the_results": {"notes": ["Without the coupling, neither edge is a threefold level that lies clear of the other bands, so no split-off energy is given."]}, "run_times": {"this_property": ["r²SCAN+SOC single point with band energies (13 atoms, 48 k-points, with a search for the band edges over many further k-points): 5 s on 16 vCPUs (AMD EPYC)."]}}